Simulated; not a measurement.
{"formula": "BaMg(CO3)2", "space_group": "R-3m", "property": "Seebeck coefficient against doping and temperature", "of": {"carriers": "holes"}, "method": {"name": "Boltzmann equation at a constant relaxation time, on HSE06's bands with spin–orbit coupling, as our own script fitted them to its levels and r²SCAN's", "program": "The DFT code and BoltzTraP2 26.3.1", "known_error": "In our only tests with gaps over 1 eV in r²SCAN, on three oxides and TiCoSb, whose gaps reach 2.2 eV, it fell short of all 14 measured coefficients, typically by a third."}, "notes": ["BoltzTraP2 interpolated the bands from 100 k-points that symmetry leaves distinct, and misses further points near the edges by about 1 meV.", "Each mass is that of one parabolic band with as many holes and the same conductivity or Seebeck coefficient.", "The values without an axis are for grains of all orientations side by side.", "While one sign of carrier conducts, the coefficient depends on how the relaxation time changes with energy, and not on its length. The second set of values has scattering in proportion to the density of states, which in doped crystals missed measurements by more, nearly always falling short, and sometimes had the wrong sign.", "Doping only moves the Fermi level in the static crystal's bands, which is crude at 10²¹ per cm³. Phonon drag and polarons are left out, and whether the crystal can be so doped or so heated isn't calculated.", "The remaining notes are on the crystal's structure and ground state.", "The gap in r²SCAN is typically 20 to 30% too narrow, by our tests."], "caution": "Some of these results are doubtful; see the notes after them.", "structure": {"cell": {"a": 5.034, "c": 16.578}, "sites": [["Ba", "3a", 0, 0, 0], ["Mg", "3b", 0, 0, 0.5], ["C", "6c", 0, 0, 0.2404], ["O", "18h", 0.1471, 0.8529, 0.2426]], "relaxed_in": "r²SCAN", "starting_structure": "a calculated one from the Materials Project"}, "values": {"net_doping_per_cm3": [1e+18, 1e+19, 1e+20, 1e+21], "seebeck_coefficient_microvolt_per_K": {"300 K": [600, 402, 212, 63], "600 K": [688, 490, 295, 120], "900 K": [741, 543, 346, 162]}, "seebeck_coefficient_with_scattering_by_density_of_states_microvolt_per_K": {"300 K": [547, 350, 166, 44], "600 K": [638, 440, 246, 76], "900 K": [686, 488, 292, 107]}, "seebeck_coefficient_by_axis_microvolt_per_K": {"a": {"300 K": [601, 404, 214, 65], "600 K": [690, 492, 296, 120], "900 K": [743, 544, 347, 163]}, "c": {"300 K": [586, 388, 195, 45], "600 K": [665, 467, 271, 107], "900 K": [722, 523, 327, 152]}}, "conductivity_over_relaxation_time_1e18_per_ohm_m_s": {"300 K": [0.015, 0.15, 1.5, 14], "600 K": [0.015, 0.15, 1.4, 13], "900 K": [0.013, 0.13, 1.3, 12]}, "conductivity_over_relaxation_time_by_axis_1e18_per_ohm_m_s": {"a": {"300 K": [0.021, 0.21, 2.1, 20], "600 K": [0.02, 0.2, 2.0, 19], "900 K": [0.019, 0.19, 1.9, 18]}, "c": {"300 K": [0.0037, 0.037, 0.36, 2.3], "600 K": [0.003, 0.03, 0.29, 2.2], "900 K": [0.0025, 0.025, 0.24, 2.0]}}, "fermi_level_below_the_valence_band_top_eV": {"300 K": [-0.12, -0.05, 0.01, 0.15], "600 K": [-0.29, -0.17, -0.04, 0.13], "900 K": [-0.48, -0.3, -0.12, 0.1]}, "conductivity_mass_in_electron_masses": {"300 K": [1.8, 1.8, 1.8, 2.0], "600 K": [1.9, 1.9, 2.0, 2.1], "900 K": [2.1, 2.1, 2.1, 2.3]}, "seebeck_mass_in_electron_masses": {"300 K": [2.3, 2.3, 2.3, 2.2], "600 K": [2.3, 2.3, 2.3, 2.2], "900 K": [2.3, 2.3, 2.3, 2.3]}, "highest_power_factor_over_relaxation_time_1e10_W_per_m_K2_s": {"300 K": 8.0, "600 K": 20, "900 K": 33}, "doping_at_that_power_factor_per_cm3": {"300 K": 3e+20, "600 K": 7e+20, "900 K": 1e+21}, "seebeck_coefficient_at_that_power_factor_microvolt_per_K": {"300 K": 137, "600 K": 148, "900 K": 162}, "gap_of_these_bands_eV": 6.04}, "ground_state": {"method": "r²SCAN", "program": "dft", "energy_above_hull_meV_per_atom": 2, "magnetic_order": "none"}, "notes_on_the_results": {"notes": ["The bands are r²SCAN's, corrected by a fit to HSE06's own levels at 56 k-points. Near the edges the fit misses a point that is left out of it by about 1 meV, on average.", "The bands have a gap of 6.04 eV, against a gap of 4.75 eV in r²SCAN with spin–orbit coupling.", "Within 0.3 eV of their top, the valence bands have maxima at Γ (one valley) and at the zone-boundary point k = (0, 0, 1.5) (one valley, 0.23 eV lower). Here k is in the reciprocal axes of the conventional cell. Valleys with a barrier of under 15 meV between them count as one.", "The highest power factor is sought among the dopings of 10¹⁷ to 10²¹ per cm³ that give the coefficient the carriers' own sign, and leave the Fermi level within 0.5 eV of the gap. At 900 K it is still rising at one of those limits."]}, "run_times": {"this_property": ["r²SCAN+SOC single point with band energies, 2 runs (10 atoms, 108 k-points): 6 s (bands at 40 k-points) and 15 s (bands at 84 k-points) on 16 vCPUs (AMD EPYC).", "r²SCAN+SOC single point with band energies, 3 runs (10 atoms, 108 k-points): from 11 s (bands at 3 k-points) to 13 s (bands at 9 k-points) on 4 vCPUs (AMD EPYC), summing to 37 s.", "Gaussian-process model of a hybrid's correction to the bands, 3 runs: 1 s each on 4 vCPUs (Intel Xeon), summing to 3 s.", "HSE06+SOC single point with band energies, 2 runs (10 atoms, 50 k-points, light settings): 54 s (bands at 20 k-points) and 63 s (bands at 26 k-points) on 16 vCPUs (AMD EPYC).", "BoltzTraP2, band interpolation and Boltzmann transport (10 atoms, 5 bands, 100 irreducible k-points): 5 s on 4 vCPUs (Intel Xeon).", "BoltzTraP2, band interpolation and search for valleys (10 atoms, 5 bands, 100 irreducible k-points): 2 s on 4 vCPUs (Intel Xeon).", "Together these used 40 vCPU-minutes."]}}